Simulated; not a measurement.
{"formula": "AlCrS3", "space_group": "Pnma", "property": "lattice thermal conductivity", "of": {"temperature_K": 300}, "method": {"name": "the phonons' Boltzmann equation with three-phonon, four-phonon and isotope scattering but none by spins, and wave-like tunnelling between branches, on forces from r²SCAN", "program": "The DFT code, phono3py 4.13 and FourPhonon 1.3, with our own scripts for the force constants", "known_error": "In our test of r²SCAN near 300 K on 44 crystals that are bonded in three dimensions, it lay typically 13% above single crystals' measured values and 50% above polycrystals', and one in ten was off by a factor of 2. None of those was a metal or a magnet, or held hydrogen."}, "notes": ["The conductivity is a mean over directions, for the perfect lattice as it is at 0 K, whether or not that survives to this temperature.", "The force constants were fitted to the forces in 70 randomly displaced supercells, with Born charges found by perturbation theory with PBEsol+U, on the crystal as relaxed in that, with a U of 2.8 eV on Cr.", "The forces are those of the antiferromagnetic state that was calculated, at 0 K. Heat that the spins carry is left out, and so is their scattering of phonons. That scattering would lower the lattice's part, above all where the spins are disordered. In our test at 300 K, MnF₂, MnO and MnTe, and NiO and Fe₂O₃ with a U, came out at 0.7 to 1.4 times their measured conductivities, but Cr₂O₃ at 3.4 times.", "The strongest bonds set the cubic forces' share, which says little of a loosely held atom.", "The carriers' medians are weighted by the heat that each mode carries, and that of the free path needn't be the product of the other two. These medians follow whichever modes still carry the heat, so more scattering can raise them.", "The carriers' speed along a direction is only its part that way, and the figures that name no direction are of the mean.", "Branches are counted from the lowest at each wavevector.", "The phonons' mesh has 325 wavevectors, and a listed mode's share of the heat is that of all its equivalent wavevectors together. The modes nearest Γ also stand for the longer waves that the mesh misses, so their shares, and those of the lowest frequencies, depend on the mesh.", "Tunnelling between branches is in the conductivity, and is left out of the shares of the heat and of the medians.", "The grains' walls are taken to scatter every phonon. The values by axis within one grain include tunnelling.", "The crystal is taken as perfectly ordered, and any mixing of its elements on one kind of site, as in a solid solution, would usually lower the conductivity, and greatly if their masses differ widely.", "An element's sites are numbered in the order in which the structure lists them.", "The heat capacity and the diffusivity too are the vibrations' alone.", "Wavevectors q are in the reciprocal axes of the conventional cell.", "The remaining notes are on the crystal's structure and ground state.", "r²SCAN can choose the wrong magnetic order, or give one to a crystal that really has none."], "caution": "The crystal's structure or ground state is in some doubt; see the notes after the results.", "values": {"conductivity_W_per_m_K": 23, "conductivity_by_axis_W_per_m_K": {"a": 11, "b": 46, "c": 12}, "isotopically_pure_conductivity_W_per_m_K": 23, "conductivity_in_100_nm_grains_W_per_m_K": 11, "conductivity_by_axis_within_one_100_nm_grain_W_per_m_K": {"a": 3.8, "b": 25, "c": 4.3}, "frequency_below_which_heat_is_carried_in_100_nm_grains_cm-1": {"50%": 101, "90%": 185}, "percent_of_heat_by_the_lowest_three_branches_in_100_nm_grains": 38, "lattice_thermal_diffusivity_mm2_per_s": 14, "isochoric_heat_capacity_MJ_per_m3_K": 1.71, "heat_carriers": {"median_free_path_nm": 100, "median_speed_km_per_s": 2.9, "median_lifetime_ps": 34, "percent_of_heat_capacity_that_carries_half_the_heat": 2.3}, "heat_carriers_along_the_best_direction": {"median_speed_km_per_s": 2.7, "median_lifetime_ps": 22, "percent_of_heat_capacity_that_carries_half_the_heat": 3.2}, "heat_carriers_along_the_worst_direction": {"median_speed_km_per_s": 2.4, "median_lifetime_ps": 86, "percent_of_heat_capacity_that_carries_half_the_heat": 0.24}, "frequency_below_which_heat_is_carried_cm-1": {"50%": 70, "90%": 149}, "percent_of_heat_by_frequency_cm-1": {"0 to 20": 5, "20 to 40": 18, "40 to 60": 20, "60 to 80": 14, "80 to 100": 12, "100 to 120": 11, "120 to 140": 9, "140 to 160": 3, "160 to 180": 2, "180 to 200": 3, "over 200": 3}, "percent_of_heat_by_branch": {"1": 22, "2": 22, "3": 12, "4": 10, "5": 7, "6": 3, "7 to 60": 24}, "modes_that_carry_the_most_heat": [{"branch": 2, "at": "q = (1/5, 1/13, 1/5)", "equivalent_wavevectors": 8, "frequency_cm-1": 43, "speed_km_per_s": 3.5, "lifetime_ps": 99, "percent_of_heat": 2.0}, {"branch": 2, "at": "q = (0, 1/13, 0)", "equivalent_wavevectors": 2, "frequency_cm-1": 21, "speed_km_per_s": 3.2, "lifetime_ps": 300, "percent_of_heat": 1.8}, {"branch": 1, "at": "q = (0, 0, 1/5)", "equivalent_wavevectors": 2, "frequency_cm-1": 16, "speed_km_per_s": 2.8, "lifetime_ps": 530, "percent_of_heat": 1.8}, {"branch": 2, "at": "q = (0, 0, 1/5)", "equivalent_wavevectors": 2, "frequency_cm-1": 19, "speed_km_per_s": 3.3, "lifetime_ps": 340, "percent_of_heat": 1.6}, {"branch": 2, "at": "q = (1/5, 0, 0)", "equivalent_wavevectors": 2, "frequency_cm-1": 24, "speed_km_per_s": 3.4, "lifetime_ps": 240, "percent_of_heat": 1.6}, {"branch": 1, "at": "q = (1/5, 1/13, 0)", "equivalent_wavevectors": 4, "frequency_cm-1": 31, "speed_km_per_s": 3.2, "lifetime_ps": 160, "percent_of_heat": 1.6}, {"branch": 3, "at": "q = (1/5, 0, 0)", "equivalent_wavevectors": 2, "frequency_cm-1": 30, "speed_km_per_s": 4.3, "lifetime_ps": 150, "percent_of_heat": 1.5}, {"branch": 1, "at": "q = (1/5, 1/13, 1/5)", "equivalent_wavevectors": 8, "frequency_cm-1": 28, "speed_km_per_s": 2.8, "lifetime_ps": 110, "percent_of_heat": 1.4}], "heat_capacity_weighted_anharmonic_linewidth_percent_of_frequency": 0.45, "cubic_forces_at_classical_thermal_displacements_percent_of_harmonic": 16, "four_phonon_percent_of_heat_carrying_phonons_scattering": 5, "tunnelling_percent_of_conductivity": 1}, "structure": {"cell": {"a": 9.751, "b": 3.58, "c": 11.819}, "sites": [["Al", "4c", 0.2322, 0.25, 0.2046], ["Cr", "4c", 0.4045, 0.25, 0.8898], ["S", "4c", 0.2618, 0.25, 0.3917], ["S", "4c", 0.4045, 0.25, 0.6812], ["S", "4c", 0.4245, 0.25, 0.0962]], "relaxed_in": "r²SCAN", "starting_structure": "a guess, made by putting other elements into another crystal's structure, and relaxing or resizing it with learned potentials"}, "ground_state": {"method": "r²SCAN", "program": "dft", "energy_above_hull_meV_per_atom": 0, "magnetic_order": "antiferromagnetic"}, "notes_on_the_results": {"notes": ["The conductivity would be 6% higher without four-phonon scattering, and 7% lower in the relaxation-time approximation.", "Our own correction for the longest sound waves, which phono3py's mesh samples poorly, gives 10% of the conductivity.", "By the fitted force constants, the lowest optical mode at Γ is 45 cm⁻¹, with 57% of its kinetic energy on S (27% on S2 and 22% on S1), 26% on Al and 18% on Cr; and the lowest mode of the waves that double the cell, at q = (1/2, 0, 1/2), is 39 cm⁻¹, with 54% of its kinetic energy on S (21% on S3 and 17% on S1), 35% on Cr and 11% on Al. Under 40 cm⁻¹ the fit can be off by tens of cm⁻¹, and can hide a weak instability. A mode can be low because its atoms are heavy, so these shares needn't show which atom is held most loosely.", "A separate calculation of its harmonic spectrum, by frozen waves, found no imaginary mode at its own wavevectors.", "The remaining notes are on the crystal's structure and ground state.", "Without a U, the gap in r²SCAN of a compound with moments on an open d shell can be several times too narrow."]}, "run_times": {"this_property": ["Drawing of randomly displaced supercells: 2 s on 4 vCPUs (Intel Xeon).", "r²SCAN single point, 74 runs (spin-polarised): from 16 s (60 atoms, 2×2×2 k-mesh) to 2.5 min (100 atoms, 12 k-points) on 16 vCPUs, summing to 45 min.", "PBEsol+U single point (20 atoms, 24 k-points, spin-polarised): 14 s on 4 vCPUs (AMD EPYC).", "PBEsol+U single point (20 atoms, 96 k-points, spin-polarised): 11 s on 16 vCPUs (AMD EPYC).", "PBEsol+U relaxation (20 atoms, 24 k-points, spin-polarised, 6 steps): 11 s on 16 vCPUs (AMD EPYC).", "PBEsol+U single point with band energies, 3 runs (20 atoms, 96 k-points, spin-polarised): from 17 s (bands at 60 k-points) to 23 s (bands at 84 k-points) on 16 vCPUs (AMD EPYC), summing to 62 s.", "PBEsol+U DFPT permittivity and Born charges with their ground state (20 atoms, 40 k-points, further k-points of its own for the field's response, spin-polarised): 1.7 min on 16 vCPUs (AMD EPYC).", "phono3py and FourPhonon, phonon Boltzmann transport with three-phonon scattering and randomly sampled four-phonon processes, after a fit of force constants to given forces (20 atoms, 325 three-phonon q-points): 3.3 min on 16 vCPUs (Intel Xeon).", "Together these used 14 vCPU-hours."]}}